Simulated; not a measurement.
{"formula": "Ba2Pd4CuGa3", "space_group": "P-4m2", "property": "Bader charges", "method": {"name": "r²SCAN, with Bader's analysis of the density", "program": "our DFT code", "known_error": "In our tests on over 100 crystals, our DFT code's and VASP's mean charges of an element differed by 0.01 e in the median, and by about 0.3 e at most, in perchlorates, where our DFT code's match a calculation with all the electrons."}, "notes": ["Sites are numbered by element in the order of the structure's list, and are given only where an element's atoms differ by 0.05 e or more.", "A Bader charge is not an oxidation state: in a salt it's usually smaller, and in an alloy it also counts how the atoms share the space.", "Our own script averages the atoms' charges, and gives any maximum of the density on a bond between two like atoms of a non-metal or metalloid to those atoms.", "Electrons between the atoms, as in an electride, count as an atom's unless the density has a maximum there."], "values": {"mean_charges_e": {"Ba": 1.27, "Pd": -0.78, "Cu": -0.05, "Ga": 0.21}, "charges_of_unlike_sites_e": {"Pd1": -0.71, "Pd2": -0.7, "Pd3": -0.85}, "mean_basin_volumes_Å3": {"Ba": 24.8, "Pd": 22.8, "Cu": 16.2, "Ga": 17.3}}, "structure": {"cell": {"a": 4.501, "c": 10.303}, "sites": [["Ba", "2g", 0, 0.5, 0.2523], ["Pd", "1a", 0, 0, 0], ["Pd", "1b", 0.5, 0.5, 0], ["Pd", "2g", 0, 0.5, 0.6262], ["Cu", "1c", 0.5, 0.5, 0.5], ["Ga", "1d", 0, 0, 0.5], ["Ga", "2g", 0, 0.5, 0.8833]], "relaxed_in": "r²SCAN", "starting_structure": "a calculated one from the Alexandria database"}, "ground_state": {"method": "r²SCAN", "program": "our DFT code", "energy_above_hull_meV_per_atom": 74, "magnetic_order": "none"}, "run_times": {"this_property": ["Our DFT code, r²SCAN single point with Bader charges (10 atoms, 432 k-points): 61 s on 4 vCPUs (AMD EPYC)."]}}